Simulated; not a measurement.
{"formula": "CsPbI3", "space_group": "Pnma", "property": "relaxed structure and ground state", "method": {"name": "r²SCANh", "program": "dft", "in_general": "The crystal is relaxed with density functional theory in a plane-wave PAW code, using r²SCANh, a hybrid of r²SCAN with a tenth of exact exchange, with spin. DFT starts from a learned potential's guess (PET-MAD or PET-OMat) where that lies near the starting structure, and from the starting structure too where the guess goes far. A few collinear magnetic orders are tried wherever a moment survives, and the relaxation keeps the starting symmetry unless such an order lowers it. All this is at 0 K, for perfectly ordered crystals, without zero-point energy, spin–orbit coupling, a Hubbard U or long-range dispersion forces. Here r²SCAN relaxes each crystal first and searches its magnetic orders. r²SCANh then relaxes it again on a coarser k-mesh, and its energy is corrected to the usual mesh by the change that r²SCAN shows between the two. That leaves an error of about 2 meV per atom in an insulator, and up to 20 in a metal. Where both functionals give a crystal no moments and a gap of over 0.15 eV, and r²SCAN shows that the coarser mesh displaces its structure, that is corrected in the same way.", "caveats": ["Spin–orbit coupling, which is left out, may narrow this gap. In our tests on 186 insulators with lead, pooled over methods from PBE and r²SCAN to hybrids and G₀W₀, it took 0.3 eV off the gap in the median, and up to 1.4.", "Two forms have this group. This is the yellow one, and the black perovskite is calculated apart."]}, "structure": {"cell": {"a": 10.642, "b": 4.838, "c": 18.01}, "sites": [["Cs", "4c", 0.0818, 0.25, 0.1723], ["Pb", "4c", 0.3374, 0.25, 0.9397], ["I", "4c", 0.2029, 0.25, 0.7878], ["I", "4c", 0.3375, 0.25, 0.5019], ["I", "4c", 0.4715, 0.25, 0.1112]], "relaxed_in": "r²SCANh", "starting_structure": "a measured one from the Crystallography Open Database", "before_relaxation": {"space_group": "Pnma", "cell": {"a": 10.45, "b": 4.796, "c": 17.76}, "sites": [["Cs", "4c", 0.0843, 0.25, 0.1709], ["Pb", "4c", 0.3397, 0.25, 0.938], ["I", "4c", 0.2009, 0.25, 0.7872], ["I", "4c", 0.3367, 0.25, 0.5016], ["I", "4c", 0.4681, 0.25, 0.1145]]}}, "values": {"volume_Å3_per_atom": 46.37, "density_g_per_cm3": 5.16, "formation_energy_eV_per_atom": -1.234, "band_gap_eV": 3.37, "least_direct_gap_eV": 3.42, "magnetic_order": "none"}, "measured": ["Measured at 295 K: a = 10.450 Å, b = 4.796 Å and c = 17.760 Å (Straus et al., Journal of the American Chemical Society, 2019; COD 4127358). The relaxed volume is 4.2% larger. In the measured cell, the relaxed fractional coordinates put every atom within 0.07 Å of its measured place."], "notes_on_the_results": {"notes": ["Relaxed CsPbI₃: space group Pnma, 20 atoms in the primitive cell, 46.37 Å³ per atom, 5.16 g/cm³", "Neighbours: Cs has 9 I at 3.93 to 4.29 Å. Pb has 6 I at 3.09 to 3.40 Å [PbI₆ octahedron, uneven bonds, angles 84 to 96°]. I1 has 1 Pb at 3.09 Å and 4 Cs (2 at 3.93 and 2 at 3.94 Å). I2 has 2 Pb at 3.25 Å (96° apart) and 3 Cs (2 at 4.00 and 1 at 4.07 Å). I3 has 3 Pb (2 at 3.29 and 1 at 3.40 Å) and 2 Cs at 4.07 and 4.29 Å.", "Formation energy: −1.234 eV per atom, from bcc Cs (space group Im-3m), fcc Pb (space group Fm-3m) and solid I₂ (space group Cmce).", "Magnetism: no moments.", "r²SCAN had relaxed the crystal to 46.58 Å³ per atom.", "Band gap (r²SCANh): 3.37 eV, indirect, from a point near k = (0, 0.18, 0) to the zone-boundary point k = (0.5, 0, 0.5). The least direct gap is 3.42 eV, at a point near k = (0.41, 0, 0). Spin–orbit coupling, which is left out, may narrow this gap. In our tests on 186 insulators with lead, pooled over methods from PBE and r²SCAN to hybrids and G₀W₀, it took 0.3 eV off the gap in the median, and up to 1.4. On this structure r²SCAN's gap is 2.88 eV, and its least direct gap is 2.92 eV. Here k is in the reciprocal axes of the conventional cell."]}, "run_times": {"this_calculation": ["r²SCAN single point, 3 runs (20 atoms): from 19 s (6 k-points) to 51 s (12 k-points, spin-polarised) on 4 vCPUs (AMD EPYC), summing to 1.9 min.", "r²SCAN relaxation, 2 runs (20 atoms): 17 s (12 k-points, 6 steps) and 24 s (42 k-points, 2 steps) on 16 vCPUs (Intel Xeon).", "r²SCANh relaxation (20 atoms, 6 k-points, 4 steps): 70 s on 32 vCPUs (Intel Xeon).", "r²SCAN single point with band energies, 3 runs (20 atoms, 12 k-points): from 12 s (bands at 24 k-points) to 1.8 min (bands at 41 k-points) on 16 vCPUs, summing to 2.8 min.", "r²SCANh single point with band energies (20 atoms, 8 k-points, bands at 4 k-points): 63 s on 32 vCPUs (Intel Xeon).", "Together these used 2.2 vCPU-hours."]}}